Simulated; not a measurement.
{"formula": "CaAgBr4", "space_group": "P2_1/c", "property": "electric field gradients and quadrupole couplings", "method": {"name": "r²SCAN+rVV10", "program": "dft", "known_error": "In our tests on 74 crystals, none a known magnet or with a U, 83 quadrupole couplings lay typically 10% from the measured ones, but small ones can be far off, and in four salts with nearly degenerate d orbitals Fe's Mössbauer splittings were mostly 1.6 to 3 times too large."}, "notes": ["The gradients are for atoms at rest. Vzz is the tensor's principal value of largest size. A coupling is the size of eQVzz/h, for the isotope's tabulated quadrupole moment Q (Stone, IAEA, INDC(NDS)-0833, 2021). A site's number counts its element's sites in the structure's order.", "The gradients are those of the magnetic state, whose order, uneven filling of the orbitals or slight distortion can give a site a gradient or an asymmetry that the structure's symmetry forbids. Where it makes a site's atoms differ, the largest is given. An NQR line leaves out the hyperfine field of that order, which would split it.", "The remaining notes are on the crystal's structure and ground state.", "Without a U, the gap in r²SCAN+rVV10 of a compound with moments on an open d shell can be several times too narrow.", "r²SCAN+rVV10 can choose the wrong magnetic order, or give one to a crystal that really has none."], "values": {"sites": {"Ag": {"Vzz_1e21_V_per_m2": -5.46, "asymmetry": 0.08}, "Ca": {"Vzz_1e21_V_per_m2": -1.39, "asymmetry": 0.29, "isotope": "43Ca", "quadrupole_coupling_size_MHz": 1.37, "highest_NQR_line_MHz": 0.291}, "Br1": {"Vzz_1e21_V_per_m2": 28.1, "asymmetry": 0.08, "Vzz_axis": "towards a neighbouring Ag", "isotope": "79Br", "quadrupole_coupling_size_MHz": 210, "highest_NQR_line_MHz": 105}, "Br2": {"Vzz_1e21_V_per_m2": 20.8, "asymmetry": 0.07, "Vzz_axis": "towards a neighbouring Ag", "isotope": "79Br", "quadrupole_coupling_size_MHz": 155, "highest_NQR_line_MHz": 77.6}}}, "structure": {"cell": {"a": 6.856, "b": 4.182, "c": 12.723, "beta": 102.39}, "sites": [["Ag", "2a", 0, 0, 0], ["Ca", "2d", 0.5, 0, 0.5], ["Br", "4e", 0.1069, 0.0809, 0.3719], ["Br", "4e", 0.3658, 0.4986, 0.626]], "relaxed_in": "r²SCAN+rVV10", "starting_structure": "a calculated one from the Alexandria database"}, "ground_state": {"method": "r²SCAN+rVV10", "program": "dft", "energy_above_hull_meV_per_atom": 33, "magnetic_order": "antiferromagnetic"}, "notes_on_the_results": {"notes": ["By Löwdin's projections, Br1's p orbital along the axis of Vzz holds 1.66 electrons, and the two across it 1.89 each on average; Br2's p orbital along the axis of Vzz holds 1.71 electrons, and the two across it 1.86 each on average. These counts move charge from anions to cations, so they compare only between sites with like neighbours, and to about 0.03 electron. In our tests such counts followed large changes of a gradient, but not always those of about 10%."]}, "run_times": {"this_property": ["r²SCAN+rVV10 single point with electric field gradients (24 atoms, 60 k-points, spin-polarised): 69 s on 16 vCPUs (Intel Xeon).", "r²SCAN+rVV10 single point (24 atoms, 60 k-points, spin-polarised): 84 s on 16 vCPUs (Intel Xeon).", "Together these used 41 vCPU-minutes."]}}